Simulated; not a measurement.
{"formula": "C8H8N4S", "space_group": "P-1", "property": "band gap under pressure", "method": {"name": "r²SCAN+rVV10, from cells of slightly less and more volume with the shape and atoms relaxed, at 0 K", "program": "dft", "known_error": "In our tests of r²SCAN on nine mostly stiff crystals without moments, the gap's dE/d ln V was on average 1.0 eV from the measured one and its dE/dP 7 meV per GPa, though a soft crystal's error per GPa can be many times that."}, "notes": ["Its molecules, chains or layers are only weakly bound to one another, so the modulus, and any slope per GPa, is rough.", "The remaining notes are on the crystal's structure and ground state.", "In a crystal of molecules, the gap in r²SCAN+rVV10 was typically 35 to 45% narrower than by G₀W₀ in our tests."], "caution": "Some of these results are doubtful; see the notes after them.", "values": {"gap_slope_with_pressure_meV_per_GPa": -58.9, "gap_slope_with_log_volume_eV": 0.83, "least_direct_gap_slope_with_log_volume_eV": 0.84, "hydrostatic_bulk_modulus_GPa": 14.0}, "structure": {"cell": {"a": 6.169, "b": 6.784, "c": 9.871, "alpha": 83.7, "beta": 84.53, "gamma": 76.97}, "sites": [["C", "2i", 0.0316, 0.2082, 0.0996], ["C", "2i", 0.0553, 0.6351, 0.2742], ["C", "2i", 0.0707, 0.2503, 0.952], ["C", "2i", 0.1022, 0.6747, 0.1345], ["C", "2i", 0.1336, 0.8228, 0.689], ["C", "2i", 0.1638, 0.3301, 0.6701], ["C", "2i", 0.2917, 0.2135, 0.8947], ["C", "2i", 0.3369, 0.2531, 0.7554], ["H", "2i", 0.1778, 0.0491, 0.3907], ["H", "2i", 0.1915, 0.5777, 0.3398], ["H", "2i", 0.2016, 0.3609, 0.5614], ["H", "2i", 0.272, 0.6492, 0.0905], ["H", "2i", 0.4278, 0.1555, 0.9597], ["H", "2i", 0.4448, 0.5577, 0.8359], ["H", "2i", 0.4803, 0.7912, 0.8278], ["H", "2i", 0.5083, 0.2226, 0.7127], ["N", "2i", 0.0895, 0.1208, 0.3092], ["N", "2i", 0.1704, 0.7646, 0.8246], ["N", "2i", 0.1927, 0.1368, 0.1817], ["N", "2i", 0.3814, 0.6956, 0.8722], ["S", "2i", 0.3327, 0.8203, 0.5619]], "relaxed_in": "r²SCAN+rVV10", "starting_structure": "a measured one from the Crystallography Open Database"}, "ground_state": {"method": "r²SCAN+rVV10", "program": "dft", "energy_above_hull_meV_per_atom": 235, "band_gap_eV": 2.62, "magnetic_order": "none"}, "notes_on_the_results": {"notes": ["With 2% less and more volume (steps of 0.02 in ln V), and the shape and atoms relaxed, the pressure changes by +0.31 and −0.26 GPa, which is a bulk modulus of 14.0 GPa. Each 1% of volume changes a by 0.25%, b by 0.45% and c by 0.31%, and the angles too.", "The r²SCAN+rVV10 gap changes by −17 meV when squeezed and by +16 meV when stretched, so dE/d ln V is 0.83 eV and dE/dP is −58.9 meV per GPa.", "The least direct gap changes by −17 meV when squeezed and by +17 meV when stretched, so its dE/d ln V is 0.84 eV and its dE/dP is −60.0 meV per GPa.", "A slope of under 1 eV in the volume is within the method's error, so even its sign is unsure.", "The remaining notes are on the crystal's structure and ground state.", "Its volume ends 6% smaller than in the measured structure from which it began. The calculation leaves out thermal and zero-point expansion."]}, "run_times": {"this_property": ["r²SCAN+rVV10 relaxation in a fixed cell, 11 runs (42 atoms, 108 k-points): from 29 s (7 steps) to 1.7 min (8 steps) on 16 vCPUs, summing to 9.1 min.", "r²SCAN+rVV10 single point with band energies, 3 runs (42 atoms, 24 k-points, bands at 77 k-points): 10 to 33 s each on 16 vCPUs, summing to 57 s.", "Together these used 2.7 vCPU-hours."]}}